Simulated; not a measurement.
{"formula": "RbAg2NbBr8", "space_group": "P-1", "property": "band gap", "method": {"name": "HSE06, without phonons or spin–orbit coupling, but for the values that name the coupling", "program": "dft", "known_error": "In our tests on nine compounds of Cu with an early transition metal, HSE06 was usually too wide, by 0.3 eV on average, and in two such oxides of Ag it was within 0.25."}, "notes": ["The change that spin–orbit coupling makes to the gap is from HSE06 made self-consistent with it.", "Coordinates of k are in the reciprocal axes of the conventional cell."], "values": {"band_gap_eV": 0.75, "gap_type": "direct", "valence_top_at": "zone-boundary point k = (0.5, 0, 0.5)", "conduction_bottom_at": "zone-boundary point k = (0.5, 0, 0.5)", "least_direct_gap_eV": 0.75, "band_gap_with_spin_orbit_eV": 0.74, "least_direct_gap_with_spin_orbit_eV": 0.74}, "structure": {"cell": {"a": 6.522, "b": 7.063, "c": 8.836, "alpha": 70.86, "beta": 81.33, "gamma": 82.2}, "sites": [["Rb", "1a", 0, 0, 0], ["Ag", "2i", 0.4746, 0.4988, 0.8113], ["Nb", "1g", 0, 0.5, 0.5], ["Br", "2i", 0.0451, 0.513, 0.7806], ["Br", "2i", 0.1568, 0.8292, 0.3773], ["Br", "2i", 0.3539, 0.3048, 0.4865], ["Br", "2i", 0.5018, 0.8046, 0.9228]], "relaxed_in": "r²SCAN+rVV10", "starting_structure": "a calculated one from the Alexandria database"}, "ground_state": {"method": "r²SCAN+rVV10", "program": "dft", "energy_above_hull_meV_per_atom": 75, "band_gap_eV": 0.25, "magnetic_order": "none"}, "run_times": {"this_property": ["HSE06 single point with band energies, 2 runs (12 atoms, 45 k-points, bands at 7 k-points): 21 to 25 s each on 32 vCPUs (Intel Xeon).", "HSE06 single point with band energies, 2 runs (12 atoms, 12 k-points): 8 s (bands at 7 k-points) and 19 s (bands at 6 k-points) on 16 vCPUs.", "HSE06 single point (12 atoms, 45 k-points): 29 s on 32 vCPUs (Intel Xeon).", "HSE06 single point (12 atoms, 12 k-points): 13 s on 16 vCPUs (Intel Xeon).", "r²SCAN+SOC single point with band energies (12 atoms, 36 k-points, with a search for the band edges over many further k-points): 7 s on 16 vCPUs (AMD EPYC).", "HSE06+SOC single point with band energies, 2 runs (12 atoms, 12 k-points): 63 s (bands at 1 k-point) and 2.5 min (bands at 7 k-points) on 16 vCPUs (Intel Xeon).", "r²SCAN single point (12 atoms, 32 k-points): 15 s on 4 vCPUs (Intel Xeon).", "r²SCAN single point (12 atoms, 120 k-points): 9 s on 16 vCPUs (Intel Xeon).", "r²SCAN single point with band energies, 2 runs (12 atoms, 72 k-points): 7 s (bands at 24 k-points) and 18 s (bands at 195 k-points) on 16 vCPUs (Intel Xeon).", "Together these used 2.0 vCPU-hours."]}}